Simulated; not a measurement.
{"formula": "SrWO4", "space_group": "Cmc2_1", "property": "Raman spectrum", "method": {"name": "harmonic modes at Γ, from force constants, Born charges and Raman tensors by perturbation theory in r²SCAN, with Placzek's formula for a powder's areas at 532 nm and 300 K, off resonance", "program": "The DFT code, with our own scripts for the modes, their symmetries and their areas", "known_error": "In our tests on 40 insulators, half of 110 measured Raman lines were met within 1.4%, and nine in ten within 7%; none of those crystals had an imaginary mode at Γ."}, "notes": ["Strongest means of largest area. Widths aren't calculated, and a narrow line may stand taller.", "A mode whose frequency is imaginary or zero has no Raman strength.", "Only a few kinds of bond are examined in naming a mode's motion, so it may also stretch others.", "A negative frequency is an imaginary one.", "Stability away from Γ wasn't calculated.", "The values leave out spin–orbit coupling.", "The remaining notes are on the crystal's structure and ground state.", "The gap in r²SCAN is typically 20 to 30% too narrow, by our tests."], "caution": "Some of these results are doubtful; see the notes after them.", "values": {"lines_allowed_by_symmetry": 33, "strongest_line_cm-1": null, "strongest_line_percent_of_area": null, "strongest_line_efficiency_1e-9_per_cm_per_sr": null, "total_efficiency_1e-9_per_cm_per_sr": null, "lines": [{"frequency_cm-1": -169, "symmetry": "B1", "area_percent_of_strongest": null, "kinetic_energy_and_motion": "O 61%, W 34%; stretches W–O"}, {"frequency_cm-1": -102, "symmetry": "A2", "area_percent_of_strongest": null, "kinetic_energy_and_motion": "W 95%"}, {"frequency_cm-1": 58, "symmetry": "B2", "area_percent_of_strongest": null, "kinetic_energy_and_motion": "Sr 57%, W 23%, O 20%"}, {"frequency_cm-1": 83, "symmetry": "A1", "area_percent_of_strongest": null, "kinetic_energy_and_motion": "Sr 89%"}, {"frequency_cm-1": 107, "symmetry": "B2", "area_percent_of_strongest": null, "kinetic_energy_and_motion": "W 45%, Sr 42%"}, {"frequency_cm-1": 117, "symmetry": "A1", "area_percent_of_strongest": null, "kinetic_energy_and_motion": "W 44%, O 38%, Sr 18%"}, {"frequency_cm-1": 118, "symmetry": "A2", "area_percent_of_strongest": null, "kinetic_energy_and_motion": "Sr 91%"}, {"frequency_cm-1": 151, "symmetry": "B1", "area_percent_of_strongest": null, "kinetic_energy_and_motion": "Sr 65%, O 25%"}, {"frequency_cm-1": 154, "symmetry": "A1", "area_percent_of_strongest": null, "kinetic_energy_and_motion": "Sr 43%, O 33%, W 24%"}, {"frequency_cm-1": 171, "symmetry": "B2", "area_percent_of_strongest": null, "kinetic_energy_and_motion": "Sr 68%, O 17%, W 15%"}, {"frequency_cm-1": 201, "symmetry": "A1", "area_percent_of_strongest": null, "kinetic_energy_and_motion": "O 64%, W 20%, Sr 16%"}, {"frequency_cm-1": 218, "symmetry": "A2", "area_percent_of_strongest": null, "kinetic_energy_and_motion": "O 91%"}, {"frequency_cm-1": 233, "symmetry": "B2", "area_percent_of_strongest": null, "kinetic_energy_and_motion": "O 87%"}, {"frequency_cm-1": 266, "symmetry": "A1", "area_percent_of_strongest": null, "kinetic_energy_and_motion": "O 83%"}, {"frequency_cm-1": 282, "symmetry": "B2", "area_percent_of_strongest": null, "kinetic_energy_and_motion": "O 93%"}, {"frequency_cm-1": 304, "symmetry": "A2", "area_percent_of_strongest": null, "kinetic_energy_and_motion": "O 95%"}, {"frequency_cm-1": 308, "symmetry": "A1", "area_percent_of_strongest": null, "kinetic_energy_and_motion": "O 94%"}, {"frequency_cm-1": 326, "symmetry": "B1", "area_percent_of_strongest": null, "kinetic_energy_and_motion": "O 96%"}, {"frequency_cm-1": 345, "symmetry": "A2", "area_percent_of_strongest": null, "kinetic_energy_and_motion": "O 100%"}, {"frequency_cm-1": 349, "symmetry": "B1", "area_percent_of_strongest": null, "kinetic_energy_and_motion": "O 99%"}, {"frequency_cm-1": 362, "symmetry": "A1", "area_percent_of_strongest": null, "kinetic_energy_and_motion": "O 86%"}, {"frequency_cm-1": 368, "symmetry": "B2", "area_percent_of_strongest": null, "kinetic_energy_and_motion": "O 83%, W 17%"}, {"frequency_cm-1": 399, "symmetry": "B2", "area_percent_of_strongest": null, "kinetic_energy_and_motion": "O 86%"}, {"frequency_cm-1": 430, "symmetry": "B2", "area_percent_of_strongest": null, "kinetic_energy_and_motion": "O 99%"}, {"frequency_cm-1": 436, "symmetry": "A1", "area_percent_of_strongest": null, "kinetic_energy_and_motion": "O 94%"}, {"frequency_cm-1": 559, "symmetry": "A2", "area_percent_of_strongest": null, "kinetic_energy_and_motion": "O 100%; stretches W–O"}, {"frequency_cm-1": 582, "symmetry": "B1", "area_percent_of_strongest": null, "kinetic_energy_and_motion": "O 100%; stretches W–O"}, {"frequency_cm-1": 628, "symmetry": "A1", "area_percent_of_strongest": null, "kinetic_energy_and_motion": "O 95%; stretches W–O"}, {"frequency_cm-1": 637, "symmetry": "B2", "area_percent_of_strongest": null, "kinetic_energy_and_motion": "O 91%; stretches W–O"}, {"frequency_cm-1": 692, "symmetry": "A1", "area_percent_of_strongest": null, "kinetic_energy_and_motion": "O 97%; stretches W–O"}, {"frequency_cm-1": 768, "symmetry": "B2", "area_percent_of_strongest": null, "kinetic_energy_and_motion": "O 96%; stretches W–O"}, {"frequency_cm-1": 878, "symmetry": "A1", "area_percent_of_strongest": null, "kinetic_energy_and_motion": "O 95%; stretches W–O"}, {"frequency_cm-1": 885, "symmetry": "B2", "area_percent_of_strongest": null, "kinetic_energy_and_motion": "O 98%; stretches W–O"}], "optical_modes_by_where_symmetry_allows_them": {"Raman": "6A2", "Raman and infrared": "11A1 + 5B1 + 11B2"}, "mean_electronic_permittivity": 4.57}, "structure": {"cell": {"a": 3.872, "b": 14.519, "c": 5.753}, "sites": [["Sr", "4a", 0, 0.1593, 0], ["W", "4a", 0, 0.4103, 0.0429], ["O", "4a", 0, 0.0807, 0.5721], ["O", "4a", 0, 0.3069, 0.2346], ["O", "4a", 0, 0.343, 0.7848], ["O", "4a", 0, 0.4747, 0.3837]], "relaxed_in": "r²SCAN", "starting_structure": "a calculated one from the Alexandria database"}, "ground_state": {"method": "r²SCAN", "program": "dft", "energy_above_hull_meV_per_atom": 99, "magnetic_order": "none"}, "notes_on_the_results": {"notes": ["By the unsettled areas, the line of largest area above 50 cm⁻¹, at 201 cm⁻¹ and of symmetry A1, has an efficiency of 411 × 10⁻⁹ per cm and steradian, and 16% of the area of all the transverse lines above 50 cm⁻¹. Together, they have 2594 × 10⁻⁹ per cm and steradian.", "The line at 878 cm⁻¹ is 73% as strong as the strongest, so the calculation's error could make them change places.", "No strongest line or area counts as a value, since the structure is unstable as calculated.", "In the vibration at 201 cm⁻¹, with the largest move of an atom taken as 0.1 Å, the first-order changes of length include −0.01 to +0.02 Å for W–O (1.78 to 1.95 Å long, and changing most at 1.90) and −0.04 to +0.04 Å for Sr–O (2.51 to 2.94 Å long, and changing most at 2.83).", "For the three strongest lines by the unsettled areas, the sites with at least 15% of the kinetic energy are: O4 (56%), W (20%) and Sr (16%) in the A1 line at 201 cm⁻¹; O3 (76%) and O2 (18%) in the A1 line at 878 cm⁻¹; Sr (43%), W (24%) and O4 (19%) in the A1 line at 154 cm⁻¹. An element's sites are numbered in the structure's order.", "An imaginary frequency means that in r²SCAN the crystal would distort along that vibration. Moving the atoms along the vibration at 169i cm⁻¹ would lower the space group to Cc.", "Polar modes are given at their transverse frequencies, with only the Raman area that is scattered within about 15 cm⁻¹ of those. Their longitudinal and oblique waves scatter at other frequencies, up to 914 cm⁻¹, and are left out of the lines, the total and the shares.", "The remaining notes are on the crystal's structure and ground state.", "The crystal lies 99 meV per atom above another structure of this formula, one from the Materials Project in space group I4_1/a."]}, "run_times": {"this_property": ["r²SCAN DFPT Γ-point phonons, permittivity and Born charges with their ground state (12 atoms, 60 k-points, further k-points of its own for the field's response): 36 s on 16 vCPUs (Intel Xeon).", "r²SCAN DFPT Raman tensors and χ⁽²⁾ with their ground state (12 atoms, 48 k-points, 486-point k-mesh for the density and further k-points of its own for the field's response): 85 s on 16 vCPUs (AMD EPYC).", "Together these used 32 vCPU-minutes."]}}